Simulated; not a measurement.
{"formula": "RuAl6", "space_group": "Cmcm", "property": "orbital make-up of the electronic states", "method": {"name": "r²SCAN, with Löwdin's projections of the states", "program": "our DFT code", "known_error": "In our tests on 61 crystals, our DFT code and VASP agreed within 0.05 eV on a centre and 1 point on a share nine times in ten, but another choice of orbitals often changes a share by 10 to 60% of itself, and typically moves a centre by 0.1 eV, or by 0.3 for an early metal's d and 0.7 for a metal's p."}, "notes": ["Our DFT code projects the states on free atoms' orbitals, made orthogonal by Löwdin's method, and our own script averages over energy, so counts and shares are approximate.", "A shell's centre is the mean energy of the middle 80% of its filled states, over all its element's atoms, and its marks are the means around their 10% and 90% points. Its count includes its share of the bonds, so a formally empty shell has one too.", "Energies are from the Fermi level, and states are counted down to −12 eV, or −17 for Al 3p. A shell may have gaps between its marks, so its centre is a mean and needn't be a level. Weight in a distant band can pull a mark far out, and the centre too.", "Densities of states are of both spins, and are converged to about 5%, except beside narrow peaks and in dips. Those at the Fermi level are averaged over about 0.1 eV, so beside a steep edge they take in its tail.", "The rest of the states lies in shells that aren't named, such as most elements' outer s, or in no orbital, as between the atoms. Most metals' empty p shells aren't projected on, so their neighbours' counts and shares take in part of that weight."], "structure": {"cell": {"a": 7.465, "b": 6.505, "c": 8.945}, "sites": [["Ru", "4c", 0, 0.0349, 0.25], ["Al", "8e", 0.1806, 0, 0], ["Al", "8f", 0, 0.3577, 0.0988], ["Al", "8g", 0.1805, 0.7007, 0.25]], "relaxed_in": "r²SCAN", "starting_structure": "a calculated one from the Materials Project"}, "values": {"filled_shells": {"Ru 4d": {"electrons_per_atom": 7.7, "centre_eV": -3.31, "lower_mark_eV": -5.4, "upper_mark_eV": -1.6}, "Al 3p": {"electrons_per_atom": 2.1, "centre_eV": -4.48, "lower_mark_eV": -8.8, "upper_mark_eV": -1.1}}, "states_at_the_fermi_level_per_eV_per_atom": 0.26, "mean_states_per_eV_per_atom_in_ranges_from_the_fermi_level": {"−1.5 to 0 eV": 0.28, "−0.3 to 0 eV": 0.23, "0 to 0.3 eV": 0.24, "0 to 1.5 eV": 0.35}, "shares_at_the_fermi_level_percent": {"Al 3p": 57, "Ru 4d": 19, "the rest": 24}, "states_at_the_fermi_level_per_eV_per_atom_of_its_element": {"Ru 4d": 0.35, "Al 3p": 0.18}}, "ground_state": {"method": "r²SCAN", "program": "our DFT code", "energy_above_hull_meV_per_atom": 0, "magnetic_order": "none"}, "notes_on_the_results": {"notes": ["Within 1.5 eV of the Fermi level the density of states, per eV and atom and averaged over about 0.1 eV, is highest (0.45) at +1.45 eV. Within 1.5 eV of the Fermi level it is lowest (0.22) at +0.25 eV."]}, "run_times": {"this_property": ["Our DFT code, r²SCAN single point with density of states (14 atoms, 196 k-points, 1,568-point k-mesh for the density of states): 20 s on 16 vCPUs (AMD EPYC)."]}}